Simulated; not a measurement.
{"formula": "Fe3B4", "space_group": "Immm", "property": "orbital make-up of the electronic states", "method": {"name": "r²SCAN, with Löwdin's projections of the states", "program": "our DFT code", "known_error": "In our tests on 61 crystals, our DFT code and VASP agreed within 0.05 eV on a centre and 1 point on a share nine times in ten, but another choice of orbitals often changes a share by 10 to 60% of itself, and typically moves a centre by 0.1 eV, or by 0.3 for an early metal's d and 0.7 for a metal's p."}, "notes": ["Our DFT code projects the states on free atoms' orbitals, made orthogonal by Löwdin's method, and our own script averages over energy, so counts and shares are approximate.", "A shell's centre is the mean energy of the middle 80% of its filled states, over all its element's atoms, and its marks are the means around their 10% and 90% points. Its count includes its share of the bonds, so a formally empty shell has one too.", "Energies are from the Fermi level, and states are counted down to −12 eV, or −17 for B 2p. A shell may have gaps between its marks, so its centre is a mean and needn't be a level. Weight in a distant band can pull a mark far out, and the centre too.", "Densities of states are of both spins, and are converged to about 5%, except beside narrow peaks and in dips. Those at the Fermi level are averaged over about 0.1 eV, so beside a steep edge they take in its tail.", "The rest of the states lies in shells that aren't named, such as most elements' outer s, or in no orbital, as between the atoms. Most metals' empty p shells aren't projected on, so their neighbours' counts and shares take in part of that weight.", "The remaining notes are on the crystal's structure and ground state.", "r²SCAN puts the magnetic metals Cr, Fe and Co too low in energy beside many of their compounds, so one that has been made can seem unstable, most of all where that element is among its competing phases.", "r²SCAN can give a metal moments that are too large, or that the real one lacks, and can choose the wrong order."], "structure": {"cell": {"a": 2.909, "b": 2.94, "c": 12.666}, "sites": [["Fe", "2a", 0, 0, 0], ["Fe", "4j", 0.5, 0, 0.316], ["B", "4i", 0, 0, 0.4323], ["B", "4j", 0.5, 0, 0.147]], "relaxed_in": "r²SCAN", "starting_structure": "a calculated one from the Alexandria database"}, "values": {"filled_shells": {"Fe 3d": {"electrons_per_atom": 6.8, "centre_eV": -3.01, "lower_mark_eV": -6.0, "upper_mark_eV": -0.8}, "B 2p": {"electrons_per_atom": 2.7, "centre_eV": -6.14, "lower_mark_eV": -10.9, "upper_mark_eV": -2.5}}, "states_at_the_fermi_level_per_eV_per_atom": 0.26, "mean_states_per_eV_per_atom_in_ranges_from_the_fermi_level": {"−1.5 to 0 eV": 0.51, "−0.3 to 0 eV": 0.27, "0 to 0.3 eV": 0.3, "0 to 1.5 eV": 0.52}, "shares_at_the_fermi_level_percent": {"Fe 3d": 76, "B 2p": 19, "the rest": 5}, "states_at_the_fermi_level_per_eV_per_atom_of_its_element": {"Fe 3d": 0.46, "B 2p": 0.088}}, "ground_state": {"method": "r²SCAN", "program": "our DFT code", "energy_above_hull_meV_per_atom": 72, "magnetic_order": "antiferromagnetic"}, "notes_on_the_results": {"notes": ["Within 1.5 eV of the Fermi level the density of states, per eV and atom and averaged over about 0.1 eV, is highest (0.73) at −1.05 eV. Within 1.5 eV of the Fermi level it is lowest (0.26) at the Fermi level."]}, "run_times": {"this_property": ["Our DFT code, r²SCAN single point with density of states (14 atoms, 432 k-points, 3,036-point k-mesh for the density of states, spin-polarised): 36 s on 16 vCPUs (AMD EPYC)."]}}